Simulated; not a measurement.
{"formula": "K2CuMnSe4", "space_group": "Fddd", "property": "orbital make-up of the electronic states", "method": {"name": "r²SCAN+rVV10, with Löwdin's projections of the states", "program": "our DFT code", "known_error": "In our tests on 61 crystals, our DFT code and VASP agreed within 0.05 eV on a centre and 1 point on a share nine times in ten, but another choice of orbitals often changes a share by 10 to 60% of itself, and typically moves a centre by 0.1 eV, or by 0.3 for an early metal's d and 0.7 for a metal's p."}, "notes": ["Our DFT code projects the states on free atoms' orbitals, made orthogonal by Löwdin's method, and our own script averages over energy, so counts and shares are approximate.", "A shell's centre is the mean energy of the middle 80% of its filled states, over all its element's atoms, and its marks are the means around their 10% and 90% points. Its count includes its share of the bonds, so a formally empty shell has one too.", "Energies are from the Fermi level, and states are counted down to −12 eV, or −17 for K 3p and Se 4p. A shell may have gaps between its marks, so its centre is a mean and needn't be a level. Weight in a distant band can pull a mark far out, and the centre too.", "Densities of states are of both spins, and are converged to about 5%, except beside narrow peaks and in dips. Those at the Fermi level are averaged over about 0.1 eV, so beside a steep edge they take in its tail.", "The empty d shell of K isn't projected on, though those of Ca, Sr and Ba are. So the other atoms' figures take in part of that weight, and can read up to about a fifth higher than they would beside one of those three.", "The rest of the states lies in shells that aren't named, such as most elements' outer s, or in no orbital, as between the atoms. Most metals' empty p shells aren't projected on, so their neighbours' counts and shares take in part of that weight.", "These states are calculated without spin–orbit coupling, which would split Se 4p.", "The remaining notes are on the crystal's structure and ground state.", "r²SCAN+rVV10 can give a metal moments that are too large, or that the real one lacks, and can choose the wrong order."], "caution": "The crystal's structure or ground state is in some doubt; see the notes after the results.", "structure": {"origin_choice": 2, "cell": {"a": 5.722, "b": 12.934, "c": 22.575}, "sites": [["K", "16g", 0.125, 0.125, 0.4425], ["Cu", "8a", 0.125, 0.125, 0.125], ["Mn", "8b", 0.125, 0.125, 0.625], ["Se", "32h", 0.1088, 0.2743, 0.9331]], "relaxed_in": "r²SCAN+rVV10", "starting_structure": "a calculated one from the Alexandria database"}, "values": {"filled_shells": {"K 3p": {"electrons_per_atom": 6.0, "centre_eV": -13.77, "lower_mark_eV": -13.9, "upper_mark_eV": -13.4}, "Cu 3d": {"electrons_per_atom": 9.6, "centre_eV": -2.49, "lower_mark_eV": -3.7, "upper_mark_eV": -0.9}, "Mn 3d": {"electrons_per_atom": 5.5, "centre_eV": -2.94, "lower_mark_eV": -4.2, "upper_mark_eV": -1.0}, "Se 4p": {"electrons_per_atom": 4.8, "centre_eV": -2.57, "lower_mark_eV": -4.3, "upper_mark_eV": -0.6}}, "states_at_the_fermi_level_per_eV_per_atom": 0.065, "mean_states_per_eV_per_atom_in_ranges_from_the_fermi_level": {"−1.5 to 0 eV": 0.7, "−0.3 to 0 eV": 0.26, "0 to 0.3 eV": 0.2, "0 to 1.5 eV": 0.26}, "shares_at_the_fermi_level_percent": {"Se 4p": 61, "Mn 3d": 18, "Cu 3d": 16, "the rest": 5}, "states_at_the_fermi_level_per_eV_per_atom_of_its_element": {"Cu 3d": 0.082, "Mn 3d": 0.094, "Se 4p": 0.078}}, "ground_state": {"method": "r²SCAN+rVV10", "program": "our DFT code", "energy_above_hull_meV_per_atom": 62, "magnetic_order": "ferromagnetic", "kind_of_order_is_decided_in_this_method": false}, "notes_on_the_results": {"notes": ["Within 1.5 eV of the Fermi level the density of states, per eV and atom and averaged over about 0.1 eV, is highest (1.24) at −0.95 eV. It stays above half of that from −1.18 to −0.33 eV. Within 1.5 eV of the Fermi level it is lowest (0.065) at the Fermi level.", "The remaining notes are on the crystal's structure and ground state.", "The magnetic order is undecided, since the lowest states are too close to rank with confidence.", "The ground state's bands, in r²SCAN+rVV10, touch or overlap only slightly, and that functional can close a real gap."]}, "run_times": {"this_property": ["Our DFT code, r²SCAN+rVV10 single point with density of states (16 atoms, 7×7×7 k-mesh, 13×13×13 k-mesh for the density of states, spin-polarised): 3.2 min on 16 vCPUs (AMD EPYC)."]}}